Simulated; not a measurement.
{"formula": "SmDyNBrCl2", "space_group": "C2/m", "property": "refractive index and optical absorption", "method": {"name": "r²SCAN+rVV10 by independent particles, moved to HSE06's gap, without excitons, local fields, phonons or spin–orbit coupling", "program": "our DFT code", "known_error": "We have no test with 4f electrons held in the core, and in our tests on 54 other crystals with direct gaps over 1.2 eV, it missed the refractive index measured below the gap by 3% on average."}, "notes": ["The 4f electrons of Sm and Dy are held in the core, so every transition from or to them is missing, and the real crystal can absorb light below these onsets.", "The onsets share the error of HSE06's gap. In our tests on six semiconductors with 4f electrons in the core, HSE06's gap was narrower than the measured one, mostly an edge of absorption, by 0.35 eV on average and by up to 0.6.", "Coordinates of k are in the reciprocal axes of the conventional cell.", "The remaining notes are on the crystal's structure and ground state.", "Sm and Dy are calculated as trivalent, with their 4f electrons held in the core, so those moments and levels are left out. Their PAW files are pslibrary's, regenerated with an added f projector that was set by agreement with VASP.", "Sm's empty 4f level may really lie below the conduction band, and narrow the gap.", "The gap in r²SCAN+rVV10 is usually too narrow, unless a real 4f level lies inside it."], "caution": "The crystal's structure or ground state is in some doubt; see the notes after the results.", "values": {"refractive_index_at_long_wavelengths": 2.05, "electronic_permittivity": 4.19, "refractive_index_at_589_nm": 2.11, "refractive_index_at_589_nm_by_polarisation": {"at 19° from a": 2.05, "along b": 2.13, "at 47° from c": 2.13}, "birefringence_at_long_wavelengths": 0.069, "birefringence_at_589_nm": 0.081, "abbe_number": 25, "onset_of_direct_absorption_at_1_per_μm_eV": 3.86, "onset_above_band_gap_eV": 0.78, "onset_of_direct_absorption_at_10_per_μm_eV": 4.45, "direct_absorption_at_589_nm_per_μm": 0, "efficiency_of_an_ideal_solar_cell_0.5_μm_thick_by_direct_absorption_percent": 0.1}, "structure": {"cell": {"a": 15.382, "b": 3.903, "c": 10.626, "beta": 117.94}, "sites": [["Sm", "4i", 0.1345, 0, 0.2874], ["Dy", "4i", 0.4096, 0, 0.0462], ["N", "4i", 0.4266, 0, 0.8485], ["Br", "4i", 0.3503, 0, 0.4815], ["Cl", "4i", 0.0603, 0, 0.7575], ["Cl", "4i", 0.2261, 0, 0.1087]], "relaxed_in": "r²SCAN+rVV10", "starting_structure": "a calculated one from the Open Quantum Materials Database"}, "ground_state": {"method": "r²SCAN+rVV10", "program": "our DFT code", "energy_above_hull_meV_per_atom": 0, "magnetic_order_without_4f_moments": "none"}, "notes_on_the_results": {"notes": ["Every transition is moved up by 0.75 eV, which makes the least direct gap 3.83 eV, as in HSE06. The band gap in HSE06 is 3.08 eV, and without phonons nothing is absorbed between the two.", "The transition across r²SCAN+rVV10's least direct gap, at the zone-boundary point k = (1, 0, 0), is forbidden or nearly so: its Kane energy 2|p|²/m is under 0.01 eV. The first transition at that point whose mean Kane energy is 1 eV or more lies 0.41 eV higher.", "The polarisations' onsets lie close together: their spread, from where one reaches 1 per μm to where all do, is 0.05 eV.", "Up to 11 eV, the mean ε₂, smoothed by 0.1 eV, has peaks of 1.4 at 4.6 eV, 4.2 at 6.3 eV and 6.5 at 9.5 eV.", "Sunlight (AM1.5G) offers 1.5 mA/cm² above the band gap of 3.08 eV, of which a film 500 nm thick on a mirror, with no reflection at its front, absorbs 0.0 by direct transitions. With only the radiative loss of a perfect absorber with that gap, a film's efficiency would be 0.1%. With so indirect a gap a real film also absorbs with a phonon's help, as silicon does, and could be far more efficient.", "The remaining notes are on the crystal's structure and ground state.", "The crystal's strongest bonds, judged by their lengths, formed layers before its relaxation, and now form a three-dimensional network."]}, "run_times": {"this_property": ["Our DFT code, HSE06 single point with band energies (12 atoms, 36 k-points, bands at 4 k-points): 2.6 min on 16 vCPUs (Intel Xeon).", "Our DFT code, r²SCAN+rVV10 single point with independent-particle optics (12 atoms, 60 k-points, 15-point k-mesh for the optics, 121 bands, k·p interpolation between the k-points): 1.9 min on 4 vCPUs (Intel Xeon).", "Our DFT code, r²SCAN+rVV10 single point with independent-particle optics (12 atoms, 60 k-points, 1 k-point for the optics, 44 empty bands): 60 s on 4 vCPUs (Intel Xeon).", "Together these used 54 vCPU-minutes."]}}